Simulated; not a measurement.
{"formula": "GaAsO4", "space_group": "P3_121", "property": "Raman spectrum", "method": {"name": "harmonic modes at Γ, from force constants, Born charges and Raman tensors by perturbation theory in r²SCAN, with Placzek's formula for a powder's areas at 532 nm and 300 K, off resonance", "program": "The DFT code, with our own scripts for the modes, their symmetries and their areas", "known_error": "In our tests on 40 insulators, half of 110 measured Raman lines were met within 1.4%, and nine in ten within 7%; the line of largest area was the one that is measured strongest in 8 of 10 crystals (whose spectra we took from memory), and no efficiency was set against a measured one."}, "notes": ["Strongest means of largest area. Widths aren't calculated, and a narrow line may stand taller.", "Only a few kinds of bond are examined in naming a mode's motion, so it may also stretch others.", "Polar modes are given at their transverse frequencies, with only the Raman area that is scattered within about 15 cm⁻¹ of those. Their longitudinal and oblique waves scatter at other frequencies, and are left out of the lines, the total and the shares.", "Stability away from Γ wasn't calculated.", "The remaining notes are on the crystal's structure and ground state.", "The gap in r²SCAN is typically 20 to 30% too narrow, by our tests."], "values": {"lines_allowed_by_symmetry": 25, "strongest_line_cm-1": 422, "strongest_line_percent_of_area": 52, "strongest_line_efficiency_1e-9_per_cm_per_sr": 220, "total_efficiency_1e-9_per_cm_per_sr": 410, "lines": [{"frequency_cm-1": 82, "symmetry": "E", "area_percent_of_strongest": "<1", "kinetic_energy_and_motion": "As 38%, Ga 32%, O 30%"}, {"frequency_cm-1": 114, "symmetry": "E", "area_percent_of_strongest": 8, "kinetic_energy_and_motion": "O 86%"}, {"frequency_cm-1": 122, "symmetry": "A1", "area_percent_of_strongest": 4, "kinetic_energy_and_motion": "As 53%, O 46%"}, {"frequency_cm-1": 130, "symmetry": "E", "area_percent_of_strongest": "<1", "kinetic_energy_and_motion": "O 49%, As 30%, Ga 20%"}, {"frequency_cm-1": 161, "symmetry": "A1", "area_percent_of_strongest": 8, "kinetic_energy_and_motion": "Ga 80%, O 19%"}, {"frequency_cm-1": 177, "symmetry": "E", "area_percent_of_strongest": 2, "kinetic_energy_and_motion": "O 72%, Ga 18%"}, {"frequency_cm-1": 213, "symmetry": "E", "area_percent_of_strongest": 2, "kinetic_energy_and_motion": "Ga 66%, O 28%"}, {"frequency_cm-1": 239, "symmetry": "E", "area_percent_of_strongest": 2, "kinetic_energy_and_motion": "O 84%"}, {"frequency_cm-1": 255, "symmetry": "A1", "area_percent_of_strongest": 8, "kinetic_energy_and_motion": "O 98%"}, {"frequency_cm-1": 292, "symmetry": "E", "area_percent_of_strongest": "<1", "kinetic_energy_and_motion": "O 55%, Ga 24%, As 21%"}, {"frequency_cm-1": 300, "symmetry": "E", "area_percent_of_strongest": 2, "kinetic_energy_and_motion": "O 48%, As 35%, Ga 17%"}, {"frequency_cm-1": 316, "symmetry": "A1", "area_percent_of_strongest": 4, "kinetic_energy_and_motion": "O 82%, As 16%"}, {"frequency_cm-1": 333, "symmetry": "E", "area_percent_of_strongest": "<1", "kinetic_energy_and_motion": "O 64%, As 25%"}, {"frequency_cm-1": 422, "symmetry": "A1", "area_percent_of_strongest": 100, "kinetic_energy_and_motion": "O 98%"}, {"frequency_cm-1": 436, "symmetry": "E", "area_percent_of_strongest": "<1", "kinetic_energy_and_motion": "O 85%"}, {"frequency_cm-1": 492, "symmetry": "E", "area_percent_of_strongest": 5, "kinetic_energy_and_motion": "O 67%, As 17%, Ga 16%"}, {"frequency_cm-1": 543, "symmetry": "A1", "area_percent_of_strongest": 1, "kinetic_energy_and_motion": "O 70%, As 16%"}, {"frequency_cm-1": 552, "symmetry": "E", "area_percent_of_strongest": 1, "kinetic_energy_and_motion": "O 74%"}, {"frequency_cm-1": 562, "symmetry": "E", "area_percent_of_strongest": "<1", "kinetic_energy_and_motion": "O 74%"}, {"frequency_cm-1": 848, "symmetry": "E", "area_percent_of_strongest": 3, "kinetic_energy_and_motion": "O 86%; stretches As–O"}, {"frequency_cm-1": 863, "symmetry": "E", "area_percent_of_strongest": 3, "kinetic_energy_and_motion": "O 86%; stretches As–O"}, {"frequency_cm-1": 867, "symmetry": "A1", "area_percent_of_strongest": 3, "kinetic_energy_and_motion": "O 87%; stretches As–O"}, {"frequency_cm-1": 922, "symmetry": "E", "area_percent_of_strongest": "<1", "kinetic_energy_and_motion": "O 97%; stretches As–O"}, {"frequency_cm-1": 923, "symmetry": "A1", "area_percent_of_strongest": 30, "kinetic_energy_and_motion": "O 100%; stretches As–O"}, {"frequency_cm-1": 958, "symmetry": "E", "area_percent_of_strongest": 4, "kinetic_energy_and_motion": "O 84%; stretches As–O"}], "optical_modes_by_where_symmetry_allows_them": {"Raman": "8A1", "infrared": "9A2", "Raman and infrared": "17E"}, "mean_electronic_permittivity": 2.91}, "structure": {"cell": {"a": 4.999, "c": 11.439}, "sites": [["Ga", "3a", 0.451, 0, "1/3"], ["As", "3b", 0.4491, 0, "5/6"], ["O", "6c", 0.0801, 0.6825, 0.2836], ["O", "6c", 0.1014, 0.7044, 0.7949]], "relaxed_in": "r²SCAN", "starting_structure": "a measured one from the Crystallography Open Database"}, "ground_state": {"method": "r²SCAN", "program": "dft", "energy_above_hull_meV_per_atom": 0, "magnetic_order": "none"}, "notes_on_the_results": {"notes": ["In the vibration at 422 cm⁻¹, with the largest move of an atom taken as 0.1 Å, the first-order changes of length include +0.03 Å for As–O (1.68 to 1.69 Å long) and +0.03 to +0.06 Å for Ga–O (1.83 to 1.84 Å long)."]}, "run_times": {"this_property": ["r²SCAN DFPT Γ-point phonons, permittivity and Born charges with their ground state (18 atoms, 50 k-points, further k-points of its own for the field's response): 1.8 min on 4 vCPUs (Intel Xeon 6975P-C).", "r²SCAN DFPT Raman tensors and χ⁽²⁾ with their ground state (18 atoms, 32 k-points, 50-point k-mesh for the density and further k-points of its own for the field's response): 63 s on 16 vCPUs (AMD EPYC).", "Together these used 24 vCPU-minutes."]}}